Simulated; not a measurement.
{"formula": "BiS2", "space_group": "C2/m", "property": "one free layer's structure and bands, and the energy to peel it off the crystal", "method": {"name": "r²SCAN+rVV10, with HSE06 for the gap that is marked so", "program": "dft", "known_error": "In our tests its exfoliation energies lay within the wide scatter of measurements for three crystals and 35% under the one measurement for a fourth, the gaps of 11 monolayers were on average a fifth narrower than tunnelling spectra give on a substrate (which itself narrows them), and the ionisation energies of three dichalcogenides were within 0.15 eV of the usual values on a substrate, so that with the narrow gaps their affinities came out 0.4 to 0.6 eV too large, while wide-gap BN's ionisation energy was 1.5 eV too small. Those tests were all without HSE06."}, "notes": ["Here k is in the reciprocal vectors of the layer's cell.", "The layer's other figures leave out spin–orbit coupling.", "The layer was relaxed with about 14 Å of vacuum between its images, keeping its symmetry, and wasn't tested for distortions or unstable vibrations. Its cell is converged to about 0.3% by its stress, with any steps made between relaxations in fixed cells.", "The space group and the ground state are the bulk crystal's, as are the sizes of the errors in the later notes, though their warnings about the method hold for the layer too.", "The remaining notes are on the crystal's structure and ground state.", "A crystal with this formula and space group has been made, but this one began from another, predicted structure, and needn't have the same arrangement of atoms.", "Without spin–orbit coupling, the gap in r²SCAN+rVV10 of a compound of Pb, Bi or Po can be far wider than the real one, as it is in PbTe and Bi₂Te₃.", "With spin–orbit coupling a gap in r²SCAN+rVV10 is usually too narrow, so it needn't be nearer the real one than the gap without."], "caution": "Some of these results are doubtful; see the notes after them.", "structure": {"free_layer": {"layer_group_in_its_standard_setting": "c2/m11", "cell": {"a": 4.05, "b": 7.727, "gamma": 105.19}, "columns": ["element", "x", "y", "height_Å"], "atoms": [["Bi", 0.1443, 0.2887, -0.497], ["Bi", 0.8557, 0.7113, 0.497], ["S", 0.7531, 0.5063, -1.545], ["S", 0.4565, 0.9129, -0.827], ["S", 0.5435, 0.0871, 0.827], ["S", 0.2469, 0.4937, 1.545]], "relaxed_in": "r²SCAN+rVV10"}, "bulk_crystal": {"cell": {"a": 14.992, "b": 4.052, "c": 5.616, "beta": 110.62}, "sites": [["Bi", "4i", 0.1539, 0, 0.0991], ["S", "4i", 0.2122, 0, 0.7136], ["S", "4i", 0.4789, 0, 0.1613]], "relaxed_in": "r²SCAN+rVV10", "starting_structure": "a calculated one from the Alexandria database"}}, "values": {"exfoliation_energy_meV_per_Å2": 22.6, "exfoliation_energy_meV_per_atom": 114, "layer_band_gap_eV": 1.78, "layer_gap_is_direct": false, "layer_least_direct_gap_eV": 2.01, "layer_valence_top_at": "a point near k = (0.19, 0.41)", "layer_conduction_bottom_at": "k = (0, 0.5)", "layer_band_gap_hse06_eV": 2.2, "layer_band_gap_with_spin_orbit_eV": 1.38, "layer_ionisation_energy_eV": 5.89, "layer_electron_affinity_eV": 4.11, "layer_magnetic_order": "none", "layer_thickness_between_outermost_nuclei_Å": 3.09, "layer_strain_when_freed_percent": {"least": -0.5, "greatest": 0.0}, "layer_spacing_in_the_crystal_Å": 5.26, "shortest_contact_between_layers_Å": 3.25}, "ground_state": {"method": "r²SCAN+rVV10", "program": "dft", "energy_above_hull_meV_per_atom": 48, "magnetic_order": "none"}, "notes_on_the_results": {"notes": ["Where the edges lie is less sure than the gap, since other valleys may come close.", "In HSE06, by the DFT code, at the same positions and without spin–orbit coupling, the layer's gap is 2.20 eV, indirect by 0.29 eV. The crystal's gap in HSE06 is 1.75 eV.", "In the DFT code's r²SCAN+rVV10, the layer's gap is 1.38 eV with spin–orbit coupling and 1.78 eV without.", "The shortest contact between the crystal's layers is Bi–S, which may be partly a chemical bond, unlike those in the van der Waals crystals of our tests.", "The remaining notes are on the crystal's structure and ground state.", "Another structure of this formula, one from the Materials Project in space group C2/m too but with its atoms arranged differently, lies 36 meV per atom below the crystal."]}, "run_times": {"this_property": ["r²SCAN+rVV10 single point, 22 runs (6 atoms): from 6 s to 8 s (both of those: 108 k-points) on 4 vCPUs (AMD EPYC), summing to 2.6 min.", "r²SCAN+rVV10 relaxation in a fixed cell, 4 runs (6 atoms, 18 k-points, cell with vacuum): from 9 s (6 steps) to 13 s (7 steps) on 4 vCPUs (AMD EPYC), summing to 42 s.", "r²SCAN+rVV10 single point with band energies, 2 runs (6 atoms, 18 k-points, bands at 51 k-points, cell with vacuum): 6 s each on 16 vCPUs (AMD EPYC).", "r²SCAN+rVV10 single point with band energies, 2 runs (6 atoms, 18 k-points, bands at 26 k-points, cell with vacuum): 11 to 12 s each on 4 vCPUs (AMD EPYC).", "HSE06 single point with band energies, 2 runs (6 atoms): 18 s (135 k-points, bands at 7 k-points) and 20 s (20 k-points, bands at 4 k-points) on 16 vCPUs (AMD EPYC).", "r²SCAN+rVV10+SOC single point with band energies, 2 runs (6 atoms, 15 k-points, cell with vacuum): 6 s (bands at 12 k-points) and 7 s (with a search for the band edges over many further k-points) on 16 vCPUs (AMD EPYC).", "Together these used 32 vCPU-minutes."]}}